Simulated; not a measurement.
{"formula": "Ba2GeSb4S10", "space_group": "P4_2/mbc", "property": "Mössbauer parameters", "of": {"nucleus": "121Sb"}, "method": {"name": "r²SCAN+rVV10", "program": "dft", "known_error": "In our tests its isomer shifts missed 16 measured ones by 0.5 mm/s on average, and its quadrupole couplings missed 83 measured ones of various elements, three of them Sb's, by 10% in the median."}, "notes": ["The parameters are for atoms at rest. Velocities are for the γ ray of 37.13 keV. The coupling is eQVzz, for the ground level's tabulated quadrupole moment Q of −543 mb (Stone, IAEA, INDC(NDS)-0833, 2021). A site's number counts its element's sites in the structure's order.", "The isomer shift is against InSb, from the density at the nucleus by a straight line that is fitted to the measured shifts of 16 sites. In our tests that line put InSb itself at +0.47 mm/s, and not at zero. How well it ranks similar crystals hasn't been tested.", "Spin–orbit coupling is left out, which can move the gradients at and beside Sb. In our tests it moved some heavy elements' by next to nothing, and Bi's in Bi₂Se₃ by over half.", "The remaining notes are on the crystal's structure and ground state.", "The gap in r²SCAN+rVV10 is typically 20 to 30% too narrow, by our tests."], "values": {"sites": {"Sb1": {"isomer_shift_mm_per_s": -6.47, "quadrupole_coupling_mm_per_s": 8.04, "Vzz_1e21_V_per_m2": -18.3, "asymmetry": 0.18, "Vzz_axis": "at right angles to c"}, "Sb2": {"isomer_shift_mm_per_s": -3.99, "quadrupole_coupling_mm_per_s": 11.35, "Vzz_1e21_V_per_m2": -25.9, "asymmetry": 0.07, "Vzz_axis": "at right angles to c"}}, "mean_isomer_shift_mm_per_s": -5.23}, "structure": {"cell": {"a": 11.393, "c": 13.569}, "sites": [["Ba", "8g", 0.2334, 0.7334, 0.25], ["Ge", "4b", 0, 0, 0.25], ["Sb", "8h", 0.039, 0.845, 0], ["Sb", "8h", 0.1309, 0.4126, 0], ["S", "8h", 0.2306, 0.7437, 0], ["S", "16i", 0.0192, 0.1531, 0.3492], ["S", "16i", 0.021, 0.3185, 0.1335]], "relaxed_in": "r²SCAN+rVV10", "starting_structure": "a measured one from the Crystallography Open Database"}, "ground_state": {"method": "r²SCAN+rVV10", "program": "dft", "energy_above_hull_meV_per_atom": 0, "magnetic_order": "none"}, "notes_on_the_results": {"notes": ["By Löwdin's projections, Sb1's valence shell holds 1.87 s and 2.32 p electrons, of which the p orbital along the axis of Vzz holds 0.85 electrons, and the two across it 0.74 each on average; Sb2's valence shell holds 1.77 s and 2.46 p electrons, of which the p orbital along the axis of Vzz holds 1.00 electrons, and the two across it 0.73 each on average. These counts move charge from anions to cations, so they compare only between sites with like neighbours, and to about 0.03 electron. In our tests such counts followed large changes of a gradient, but not always those of about 10%. In a few test crystals an s electron was worth about −19 mm/s of shift, and a p electron +1."]}, "run_times": {"this_property": ["r²SCAN+rVV10 single point with electric field gradients (68 atoms, 36 k-points): 49 s on 16 vCPUs (AMD EPYC).", "r²SCAN+rVV10 single point (68 atoms, 36 k-points): 93 s on 16 vCPUs (AMD EPYC).", "Together these used 38 vCPU-minutes."]}}